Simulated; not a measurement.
{"formula": "MgMnAu2", "space_group": "P4/mmm", "property": "orbital make-up of the electronic states", "method": {"name": "r²SCAN, with Löwdin's projections of the states", "program": "our DFT code", "known_error": "In our tests on 61 crystals, our DFT code and VASP agreed within 0.05 eV on a centre and 1 point on a share nine times in ten, but another choice of orbitals often changes a share by 10 to 60% of itself, and typically moves a centre by 0.1 eV, or by 0.3 for an early metal's d and 0.7 for a metal's p."}, "notes": ["Our DFT code projects the states on free atoms' orbitals, made orthogonal by Löwdin's method, and our own script averages over energy, so counts and shares are approximate.", "A shell's centre is the mean energy of the middle 80% of its filled states, over all its element's atoms, and its marks are the means around their 10% and 90% points. Its count includes its share of the bonds, so a formally empty shell has one too.", "Energies are from the Fermi level, and states are counted down to −12 eV. A shell may have gaps between its marks, so its centre is a mean and needn't be a level. Weight in a distant band can pull a mark far out, and the centre too.", "Densities of states are of both spins, and are converged to about 5%, except beside narrow peaks and in dips. Those at the Fermi level are averaged over about 0.1 eV, so beside a steep edge they take in its tail.", "These states are calculated without spin–orbit coupling, which would split Au 5d.", "The remaining notes are on the crystal's structure and ground state.", "r²SCAN can give a metal moments that are too large, or that the real one lacks, and can choose the wrong order."], "caution": "Some of these results are doubtful; see the notes after them.", "values": {"filled_shells": {"Mn 3d": {"electrons_per_atom": 5.5, "centre_eV": -3.45, "lower_mark_eV": -5.6, "upper_mark_eV": -2.0}, "Au 5d": {"electrons_per_atom": 9.8, "centre_eV": -5.12, "lower_mark_eV": -6.3, "upper_mark_eV": -3.5}}, "states_at_the_fermi_level_per_eV_per_atom": 0.29, "mean_states_per_eV_per_atom_in_ranges_from_the_fermi_level": {"−1.5 to 0 eV": 0.31, "−0.3 to 0 eV": 0.29, "0 to 0.3 eV": 0.31, "0 to 1.5 eV": 0.39}, "shares_at_the_fermi_level_percent": {"Mn 3d": 25, "Au 5d": 9, "the rest": 66}, "states_at_the_fermi_level_per_eV_per_atom_of_its_element": {"Mn 3d": 0.3, "Au 5d": 0.052}}, "structure": {"cell": {"a": 4.502, "c": 3.328}, "sites": [["Mg", "1a", 0, 0, 0], ["Mn", "1c", 0.5, 0.5, 0], ["Au", "2e", 0, 0.5, 0.5]], "relaxed_in": "r²SCAN", "starting_structure": "a calculated one from the Alexandria database"}, "ground_state": {"method": "r²SCAN", "program": "our DFT code", "energy_above_hull_meV_per_atom": 0, "magnetic_order": "antiferromagnetic"}, "notes_on_the_results": {"notes": ["Within 1.5 eV of the Fermi level the density of states, per eV and atom and averaged over about 0.1 eV, is highest (0.57) at the upper end of that range. Within 1.5 eV of the Fermi level it is lowest (0.29) at −0.10 eV.", "The rest of the states lies in shells that aren't named, such as most elements' outer s, or in no orbital, as between the atoms. At the Fermi level it is so large that the named shells are a poor description. Most metals' empty p shells aren't projected on, so their neighbours' counts and shares take in part of that weight."]}, "run_times": {"this_property": ["Our DFT code, r²SCAN single point with density of states (8 atoms, 396 k-points, 2,420-point k-mesh for the density of states, spin-polarised): 23 s on 16 vCPUs (Intel Xeon)."]}}